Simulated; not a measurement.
{"formula": "Y3IrO6", "space_group": "R-3", "property": "Bader charges", "method": {"name": "r²SCAN, with Bader's analysis of the density", "program": "our DFT code", "known_error": "In our tests on over 100 crystals, our DFT code's and VASP's mean charges of an element differed by 0.01 e in the median, and by about 0.3 e at most, in perchlorates, where our DFT code's match a calculation with all the electrons."}, "notes": ["Sites are numbered by element in the order of the structure's list, and are given only where an element's atoms differ by 0.05 e or more.", "A Bader charge is not an oxidation state: in a salt it's usually smaller, and in an alloy it also counts how the atoms share the space.", "Our own script averages the atoms' charges, and gives any maximum of the density on a bond between two like atoms of a non-metal or metalloid to those atoms.", "The values leave out spin–orbit coupling.", "The remaining notes are on the crystal's structure and ground state.", "In our tests on compounds of Rh, Ir, Pd, Pt or Au with oxygen or a halogen, the gap in r²SCAN was typically 30 to 50% narrower than HSE06's, which may itself be too wide.", "With spin–orbit coupling a gap in r²SCAN is usually too narrow, so it needn't be nearer the real one than the gap without."], "structure": {"cell": {"a": 9.669, "c": 9.996}, "sites": [["Y", "18f", 0.0464, 0.267, 0.1865], ["Ir", "3a", 0, 0, 0], ["Ir", "3b", 0, 0, 0.5], ["O", "18f", 0.0305, 0.197, 0.8939], ["O", "18f", 0.0366, 0.2094, 0.4017]], "relaxed_in": "r²SCAN", "starting_structure": "a calculated one from the Alexandria database"}, "values": {"mean_charges_e": {"Y": 2.21, "Ir": 1.33, "O": -1.33}, "charges_of_unlike_sites_e": {"Ir1": 1.28, "Ir2": 1.39}, "mean_basin_volumes_Å3": {"Y": 12.6, "Ir": 14.5, "O": 13.8}}, "ground_state": {"method": "r²SCAN", "program": "our DFT code", "energy_above_hull_meV_per_atom": 78, "magnetic_order": "none"}, "run_times": {"this_property": ["Our DFT code, r²SCAN single point with Bader charges (20 atoms, 160 k-points): 8 s on 16 vCPUs (AMD EPYC)."]}}